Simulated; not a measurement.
{"formula": "Y3Zn4In2", "space_group": "C2/m", "property": "relaxed structure and formation energy", "method": {"name": "r²SCAN", "program": "dft", "known_error": "On alloys and other crystals with few anions or none in our tests, it missed measured formation enthalpies by 0.05 eV per atom and volumes by 1.5% on average. Its competing phases and elements may have used any of our builds. Put on one zero, their energies agreed within 0.13 meV per atom in nine of ten, but about one magnetic run in fifty ended in another state."}, "notes": ["A learned potential took the relaxation's first steps, and DFT finished it. No distortion of lower symmetry was looked for, except any that an order of spins or orbitals brings, so the crystal may be unstable against one.", "The hull is built from a list of measured and predicted phases of these elements, in the same method. Most of those were relaxed by a learned potential and then loosely by DFT, which in a few left the potential's cell as it was.", "In our tests the cohesive energies of 22 transition metals missed by 0.4 eV per atom on average, and a compound carries its elements' errors in proportion.", "The states at the Fermi level are averaged over about 0.1 eV.", "A label such as Y1 counts that element's sites, in the structure's order.", "The formation energy is relative to hcp Y (ferromagnetic in r²SCAN, unlike the real metal; the moments lower that metal by about 40 meV per Y atom), hcp Zn and tetragonal In.", "Our list of phases has no other structure of this formula, so none was compared."], "caution": "Some of these results are doubtful; see the notes after them.", "values": {"formation_energy_eV_per_atom": -0.513, "energy_above_hull_meV_per_atom": 33, "cohesive_energy_eV_per_atom": 3.07, "band_gap_eV": 0.0, "states_at_fermi_level_per_eV_per_atom": 0.54, "unenhanced_sommerfeld_coefficient_mJ_per_K2_per_mol_of_atoms": 1.28, "density_g_per_cm3": 6.44, "volume_Å3_per_atom": 21.72, "magnetic_order": "ferromagnetic", "kind_of_order_is_decided_in_this_method": false, "net_moment_μB_per_formula_unit": 0.55, "dimensions_of_bonding": 3, "is_polar": false, "nearest_neighbours_Å": {"Zn–Zn": 2.5, "Zn–In": 2.69, "Y–Zn": 3.01}, "neighbours": {"Y1": "8 Zn (2 at 3.17, 4 at 3.18 and 2 at 3.37 Å), 4 In at 3.22 Å and 2 Y at 3.61 Å", "Y2": "8 Zn at 3.01 to 3.26 Å, 4 In (1 at 3.17, 2 at 3.19 and 1 at 3.27 Å) and 2 Y at 3.61 and 3.62 Å", "Zn1": "1 Zn at 2.50 Å, 3 In (2 at 2.69 and 1 at 3.38 Å) and 6 Y at 3.10 to 3.37 Å", "Zn2": "2 Zn at 2.55 Å, 1 In at 2.71 Å and 6 Y at 3.01 to 3.23 Å", "In": "4 Zn (2 at 2.69, 1 at 2.71 and 1 at 3.38 Å) and 6 Y at 3.17 to 3.27 Å"}, "lowest_mixture_of_other_formulas": [{"formula": "YZnIn", "space_group": "P6_3mc", "share_of_atoms": 0.667, "formation_energy_eV_per_atom": -0.593, "structure_is_by_analogy": true}, {"formula": "YZn2", "space_group": "Imma", "share_of_atoms": 0.333, "formation_energy_eV_per_atom": -0.453, "structure_is_by_analogy": true}], "energy_above_that_mixture_meV_per_atom": 33}, "structure": {"cell": {"a": 10.714, "b": 4.549, "c": 8.721, "beta": 113.11}, "sites": [["Y", "2a", 0, 0, 0], ["Y", "4i", 0.3375, 0, 0.325], ["Zn", "4i", 0.0684, 0, 0.4119], ["Zn", "4i", 0.2817, 0, 0.9592], ["In", "4i", 0.3822, 0, 0.7185]], "relaxed_in": "r²SCAN", "before_relaxation": {"source": "a calculated one from the Alexandria database", "space_group": "C2/m", "cell": {"a": 10.731, "b": 4.62, "c": 8.785, "beta": 114}, "sites": [["Y", "2a", 0, 0, 0], ["Y", "4i", 0.3366, 0, 0.3257], ["Zn", "4i", 0.0697, 0, 0.4124], ["Zn", "4i", 0.2828, 0, 0.9604], ["In", "4i", 0.3843, 0, 0.7203]]}}, "notes_on_the_results": {"notes": ["The relaxed crystal is itself among the listed phases, one from Alexandria.", "The magnetic order is undecided, since the lowest states are too close to rank with confidence. DFT often gives a metal weak moments that the real one lacks, so this one's may not be real."]}, "run_times": {"relaxation_and_ground_state": ["The learned potential PET-MAD, first guess at the structure, which DFT may not use (9 atoms): 10 s on 4 vCPUs (AMD EPYC).", "r²SCAN single point, 2 runs (9 atoms): 15 s (192 k-points, light settings) and 16 s (64 k-points, spin-polarised) on 4 vCPUs (AMD EPYC).", "r²SCAN single point, 10 runs: from 10 s (9 atoms, 480 k-points) to 30 s (9 atoms, 480 k-points, spin-polarised) on 16 vCPUs (AMD EPYC), summing to 2.4 min.", "r²SCAN relaxation, 3 runs (9 atoms): from 22 s (480 k-points, 5 steps) to 40 s (480 k-points, spin-polarised, 4 steps) on 16 vCPUs (AMD EPYC), summing to 89 s.", "r²SCAN single point with band energies (9 atoms, 480 k-points, bands at 314 k-points, spin-polarised): 41 s on 16 vCPUs (AMD EPYC).", "Together these used 76 vCPU-minutes."]}}